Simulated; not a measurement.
{"formula": "Se2O5", "space_group": "P2_1/c", "property": "vacancy", "of": {"defect": "Se vacancy", "site": ["Se", "4e", 0.0015, 0.2033, 0.1291], "charge": 0}, "method": {"name": "r²SCAN+rVV10 supercell, relaxed in a fixed cell", "program": "dft", "known_error": "In 25 pure metals the vacancy's energy was 0.3 eV from the measured one on average and up to 1.1 eV off, and five vacancies other than O's in compounds with a gap were 0.2 to 1.1 eV too low; no alloy or metallic compound was checked, and of magnetic compounds only two oxides, whose O vacancies were 0.3 and 0.9 eV too high."}, "notes": ["It is in a supercell of 112 atoms that repeats every 11.4 Å.", "In the compound the chemical potential of Se is at most its element's, and wherever it is lower, the vacancy costs less by as much.", "Only the neutral defect was calculated, though in a crystal with a gap a charged one may cost less.", "An element's sites are numbered in the order in which the structure lists them.", "The remaining notes are on the crystal's structure and ground state.", "The gap in r²SCAN+rVV10 is typically 20 to 30% too narrow, by our tests."], "caution": "The crystal's structure or ground state is in some doubt; see the notes after the results.", "structure": {"cell": {"a": 4.494, "b": 6.956, "c": 13.59, "beta": 92.37}, "sites": [["Se", "4e", 0.0015, 0.2033, 0.1291], ["Se", "4e", 0.1483, 0.2483, 0.8618], ["O", "4e", 0.2082, 0.6098, 0.8777], ["O", "4e", 0.2073, 0.154, 0.0384], ["O", "4e", 0.2062, 0.7567, 0.6408], ["O", "4e", 0.2332, 0.5167, 0.3446], ["O", "4e", 0.2476, 0.2103, 0.2294]], "relaxed_in": "r²SCAN+rVV10", "starting_structure": "a measured one from the Crystallography Open Database"}, "values": {"formation_energy_with_its_atom_put_in_its_element_eV": 3.25, "the_same_with_no_atom_moved_eV": 10.5, "element_as": "trigonal Se (space group P3_121)", "change_of_net_moment_muB": 2.0}, "ground_state": {"method": "r²SCAN+rVV10", "program": "dft", "energy_above_hull_meV_per_atom": 80, "magnetic_order": "none"}, "notes_on_the_results": {"notes": ["Of the sites that DFT relaxed, the cheapest is Se1.", "Relaxing moves the nearest atoms: 4 O by between 0.42 Å inwards and 0.17 Å outwards. That counts only the distance from the site, and the whole move is up to 1.53 Å. The distances that shorten by 0.4 Å or more, to under 3.6 Å, are 1 O–O from 2.77 to 1.21 Å, 1 O–O from 2.70 to 1.42 Å, 1 O–Se from 3.83 to 2.72 Å, 1 O–Se from 3.62 to 2.73 Å, 1 O–Se from 4.68 to 3.38 Å, 1 O–Se from 4.07 to 3.42 Å and 9 more, which may include new bonds.", "The crystal's gap in r²SCAN+rVV10 is 3.65 eV, and the vacancy leaves 2.0 electrons in it, about 0.5 eV above the valence band, and 1.0 empty states in it, about 3.1 eV above the valence band. Further empty levels lie down to about 0.3 eV under the conduction band, and further filled levels lie up to about 0.2 eV above the valence band.", "A learned potential (PET-OMat) gave DFT its first guess. It also pushed the atoms around this vacancy to look for other minima, and the lowest that it reached in that way led DFT to the form that counts. Such a search can miss a still lower one. Six further starting structures for DFT, on one of the sites, had a new bond or two between the vacancy's anions. Those gave no clearly lower form. Also relaxed: Se1 from a starting structure with bonded anions, 0.99 eV higher (its largest move is O's 1.23 Å, its shortest new contact is O–O at 1.26 Å and its highest filled level lies about 1.6 eV above the valence band); Se1 from a starting structure with bonded anions, 1.30 eV higher (its largest move is O's 1.31 Å, its shortest new contact is O–O at 1.31 Å and its highest filled level lies about 1.2 eV above the valence band); Se1 from a starting structure with bonded anions, 1.43 eV higher (its largest move is O's 1.16 Å and its shortest new contact is O–O at 1.18 Å); Se1 from a starting structure with bonded anions, 1.48 eV higher; Se1 from the undistorted crystal, 1.83 eV higher. A further site was relaxed only with that potential, which puts Se2 higher, though it can misrank them.", "The remaining notes are on the crystal's structure and ground state.", "Learned potentials relaxed some other structures of this formula and put them higher, and DFT didn't calculate them, so one may still be lower."]}, "run_times": {"this_property": ["The learned potential PET-OMat, relaxations of a supercell with a vacancy (111 atoms, 2 defect positions): 5.3 min on 16 vCPUs (Intel Xeon).", "r²SCAN+rVV10 relaxation in a fixed cell, 14 runs (4 k-points): from 74 s (112 atoms, 9 steps) to 3.8 min (111 atoms, spin-polarised, 13 steps) on 16 vCPUs (AMD EPYC), summing to 38 min.", "r²SCAN+rVV10 single point, 21 runs: from 7 s (28 atoms, 32 k-points) to 4.2 min (111 atoms, 4 k-points, spin-polarised) on 16 vCPUs (AMD EPYC), summing to 33 min.", "r²SCAN+rVV10 single point (28 atoms, 16 k-points): 12 s on 4 vCPUs (Intel Xeon 6975P-C).", "Together these used 20 vCPU-hours.", "Its runs, timed or not, include those on the perfect crystal, but not any shared ones behind its element's energy."]}}